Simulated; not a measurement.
{"formula": "GeAs2Se4", "space_group": "R-3m", "property": "Raman spectrum", "method": {"name": "harmonic modes at Γ, from force constants by displacements in r²SCAN+rVV10, and Born charges and Raman tensors by perturbation theory in r²SCAN, with Placzek's formula for a powder's areas at 532 nm and 300 K, off resonance", "program": "The DFT code, with our own scripts for the modes, their symmetries and their areas", "known_error": "In our tests on 40 insulators, half of 110 measured Raman lines were met within 1.4%, and nine in ten within 7%; none of those crystals had an imaginary mode at Γ."}, "notes": ["Strongest means of largest area. Widths aren't calculated, and a narrow line may stand taller.", "Only a few kinds of bond are examined in naming a mode's motion, so it may also stretch others."], "caution": "Some of these results are doubtful; see the notes after them.", "values": {"lines_allowed_by_symmetry": 6, "strongest_line_cm-1": null, "strongest_line_percent_of_area": null, "strongest_line_efficiency_1e-9_per_cm_per_sr": null, "total_efficiency_1e-9_per_cm_per_sr": null, "lines": [{"frequency_cm-1": 40, "symmetry": "Eg", "area_percent_of_strongest": null, "kinetic_energy_and_motion": "As 69%, Se 31%"}, {"frequency_cm-1": 74, "symmetry": "A1g", "area_percent_of_strongest": null, "kinetic_energy_and_motion": "Se 61%, As 39%"}, {"frequency_cm-1": 121, "symmetry": "Eg", "area_percent_of_strongest": null, "kinetic_energy_and_motion": "Se 71%, As 29%; stretches As–Se"}, {"frequency_cm-1": 145, "symmetry": "Eg", "area_percent_of_strongest": null, "kinetic_energy_and_motion": "Se 99%"}, {"frequency_cm-1": 164, "symmetry": "A1g", "area_percent_of_strongest": null, "kinetic_energy_and_motion": "Se 100%"}, {"frequency_cm-1": 242, "symmetry": "A1g", "area_percent_of_strongest": null, "kinetic_energy_and_motion": "As 61%, Se 39%; stretches As–Se"}], "optical_modes_by_where_symmetry_allows_them": {"Raman": "3A1g + 3Eg", "infrared": "3A2u + 3Eu"}, "mean_electronic_permittivity": 32.58}, "structure": {"cell": {"a": 3.82, "c": 37.696}, "sites": [["Ge", "3a", 0, 0, 0], ["As", "6c", 0, 0, 0.4239], ["Se", "6c", 0, 0, 0.1282], ["Se", "6c", 0, 0, 0.2896]], "relaxed_in": "r²SCAN+rVV10", "starting_structure": "a calculated one, made by putting other elements into a structure from the Materials Project or the Crystallography Open Database and relaxing it with the learned potential PET-OMat"}, "ground_state": {"method": "r²SCAN+rVV10", "program": "dft", "energy_above_hull_meV_per_atom": 73, "magnetic_order": "none"}, "notes_on_the_results": {"notes": ["In r²SCAN+rVV10 the least direct gap is only 0.66 eV, under our limit of 0.7 eV, below which a response of third order depends strongly on the gap, and may not be converged. So the lines' areas are unsettled, and nothing that rests on them counts as a value.", "Its lines under 50 cm⁻¹ aren't counted among the strongest, in the shares or in the efficiencies. They lie close to the laser's own line, and their areas go nearly as the inverse square of an unsure frequency. As calculated, and in percent of the strongest line above 50 cm⁻¹, the area is 134 at 40 cm⁻¹.", "By the unsettled areas, the line of largest area above 50 cm⁻¹, at 121 cm⁻¹ and of symmetry Eg, has an efficiency of 693089 × 10⁻⁹ per cm and steradian, and 37% of the area of all the lines above 50 cm⁻¹. Together, they have 1862265 × 10⁻⁹ per cm and steradian.", "The line at 145 cm⁻¹ is 75% as strong as the strongest, so the calculation's error could make them change places.", "For the three strongest lines above 50 cm⁻¹ by the unsettled areas, the sites with at least 15% of the kinetic energy are: Se1 (40%), Se2 (30%) and As (29%) in the Eg line at 121 cm⁻¹; Se2 (63%) and Se1 (35%) in the Eg line at 145 cm⁻¹; Se2 (81%) and Se1 (19%) in the A1g line at 164 cm⁻¹. An element's sites are numbered in the structure's order.", "With a least direct gap of only 0.66 eV in r²SCAN+rVV10, the Raman strengths are rough, and in our test a gap of 1.2 eV gave ZnO the wrong strongest line. They grow fast as a gap narrows, so any error in the gap shows in them, and a laser of 2.33 eV that is near the real gap, or above it, gives other strengths, by resonance.", "An imaginary frequency means that in r²SCAN+rVV10 the crystal would distort along that vibration. Moving the atoms along the vibration at 64i cm⁻¹ would lower the space group to Cm or C2, or further, depending on how its components are combined.", "An imaginary mode, Eu at 64i cm⁻¹, isn't Raman-active, and so isn't among the lines.", "Its harmonic spectrum, by frozen waves, has a mode of 67i cm⁻¹ at Γ, so the crystal may distort at 0 K, and all of this is for the undistorted structure.", "The remaining notes are on the crystal's structure and ground state.", "At its size, the gap in r²SCAN+rVV10 is typically 20 to 40% too narrow, by our tests, and can be under half the real one."]}, "run_times": {"this_property": ["r²SCAN+rVV10 finite-difference Γ-point phonons with their ground state (7 atoms, 256 k-points): 37 s on 16 vCPUs (AMD EPYC).", "r²SCAN DFPT permittivity and Born charges with their ground state (7 atoms, 256 k-points, 1,352-point k-mesh for the density and further k-points of its own for the field's response): 2.9 min on 4 vCPUs (AMD EPYC 9R45).", "r²SCAN DFPT Raman tensors and χ⁽²⁾ with their ground state (7 atoms, 6×6×6 k-mesh, 14×14×14 k-mesh for the density and further k-points of its own for the field's response): 13 min on 16 vCPUs (AMD EPYC).", "Together these used 3.9 vCPU-hours."]}}